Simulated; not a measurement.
{"formula": "ZnCr2O7", "space_group": "P2_1", "property": "electric field gradients and quadrupole couplings", "method": {"name": "r²SCAN", "program": "dft", "known_error": "In our tests on 74 crystals, 83 quadrupole couplings of various elements lay typically 10% from the measured ones, and within 25% four times in five, though small ones can be far off."}, "notes": ["The gradients are for atoms at rest. Vzz is the tensor's principal value of largest size. A coupling is the size of eQVzz/h, for the isotope's tabulated quadrupole moment Q (Stone, IAEA, INDC(NDS)-0833, 2021). A site's number counts its element's sites in the structure's order.", "The remaining notes are on the crystal's structure and ground state.", "In a chromate or an alkali metal's vanadate, the gap in r²SCAN can be too wide, as four were by 15 to 23% in our tests."], "caution": "Some of these results are doubtful; see the notes after them.", "structure": {"cell": {"a": 6.344, "b": 8.039, "c": 6.43, "beta": 102.32}, "sites": [["Zn", "2a", -0.0373, 0, 0.3505], ["Cr", "2a", 0.0721, 0.9154, 0.8497], ["Cr", "2a", 0.4414, 0.9986, 0.2565], ["O", "2a", 0.0547, 0.7337, 0.7392], ["O", "2a", 0.0014, 0.0565, 0.668], ["O", "2a", 0.0742, 0.4267, -0.0243], ["O", "2a", 0.2636, 0.9302, 0.3863], ["O", "2a", 0.3234, 0.4094, 0.6625], ["O", "2a", 0.3353, 0.9484, 0.9877], ["O", "2a", 0.4612, 0.1923, 0.2747]], "relaxed_in": "r²SCAN", "starting_structure": "a calculated one from the Alexandria database"}, "values": {"sites": {"Zn": {"Vzz_1e21_V_per_m2": -4.65, "asymmetry": 0.32, "Vzz_axis": "at 14° to its shortest bond (to O)", "isotope": "67Zn", "quadrupole_coupling_size_MHz": 13.7, "highest_NQR_line_MHz": 4.03}, "Cr1": {"Vzz_1e21_V_per_m2": 3.54, "asymmetry": 0.37, "isotope": "53Cr", "quadrupole_coupling_size_MHz": 12.8, "highest_NQR_line_MHz": 6.56}, "Cr2": {"Vzz_1e21_V_per_m2": 4.44, "asymmetry": 0.08, "isotope": "53Cr", "quadrupole_coupling_size_MHz": 16.1, "highest_NQR_line_MHz": 8.05}, "O1": {"Vzz_1e21_V_per_m2": 5.43, "asymmetry": 0.85, "isotope": "17O", "quadrupole_coupling_size_MHz": 3.36, "highest_NQR_line_MHz": 0.91}, "O2": {"Vzz_1e21_V_per_m2": -3.66, "asymmetry": 0.85, "isotope": "17O", "quadrupole_coupling_size_MHz": 2.27, "highest_NQR_line_MHz": 0.615}, "O3": {"Vzz_1e21_V_per_m2": -5.03, "asymmetry": 0.94, "isotope": "17O", "quadrupole_coupling_size_MHz": 3.11, "highest_NQR_line_MHz": 0.831}, "O4": {"Vzz_1e21_V_per_m2": 5.31, "asymmetry": 0.91, "isotope": "17O", "quadrupole_coupling_size_MHz": 3.29, "highest_NQR_line_MHz": 0.883}, "O5": {"Vzz_1e21_V_per_m2": 4.31, "asymmetry": 0.82, "isotope": "17O", "quadrupole_coupling_size_MHz": 2.67, "highest_NQR_line_MHz": 0.727}, "O6": {"Vzz_1e21_V_per_m2": 6.1, "asymmetry": 0.62, "isotope": "17O", "quadrupole_coupling_size_MHz": 3.78, "highest_NQR_line_MHz": 1.06}, "O7": {"Vzz_1e21_V_per_m2": -3.41, "asymmetry": 0.85, "isotope": "17O", "quadrupole_coupling_size_MHz": 2.11, "highest_NQR_line_MHz": 0.573}}}, "ground_state": {"method": "r²SCAN", "program": "dft", "energy_above_hull_meV_per_atom": 49, "magnetic_order": "none"}, "notes_on_the_results": {"notes": ["Where the asymmetry is near 1, Vzz's sign and axis say little.", "The remaining notes are on the crystal's structure and ground state.", "The crystal's relaxation moved far from the starting structure."]}, "run_times": {"this_property": ["r²SCAN single point with electric field gradients (20 atoms, 126 k-points): 18 s on 16 vCPUs (AMD EPYC)."]}}